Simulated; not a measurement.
{"formula": "BaSrPd4In2", "space_group": "P-6m2", "property": "plasma frequency and Fermi velocity", "method": {"name": "r²SCAN", "program": "The DFT code and BoltzTraP2 26.3.1", "known_error": "In our tests on 28 metals, its plasma frequencies missed the measured ones by 13% in the median and were mostly too high, most of all in the magnets Fe and FeSn, at 1.7 and 2.6 times the measured."}, "notes": ["BoltzTraP2 interpolated the bands from 1323 irreducible k-points. The sums over the Fermi surface are at 300 K, without spin–orbit coupling. The plasma frequency is Drude's, unscreened. All electrons are taken to have one mean free path λ, which isn't calculated. Correlations that make electrons heavier are left out."], "values": {"plasma_frequency_eV": 5.09, "rms_fermi_velocity_1e5_m_per_s": 6.97, "resistivity_times_mean_free_path_1e-16_ohm_m2": 14.0, "lowest_plasma_frequency_eV": 2.86, "highest_plasma_frequency_eV": 5.89, "resistivity_times_mean_free_path_along_best_axis_1e-16_ohm_m2": 10.8, "resistivity_times_mean_free_path_along_worst_axis_1e-16_ohm_m2": 34.0}, "structure": {"cell": {"a": 4.644, "c": 10.673}, "sites": [["Ba", "1a", 0, 0, 0], ["Sr", "1d", "1/3", "2/3", 0.5], ["Pd", "2g", 0, 0, 0.3048], ["Pd", "2h", "1/3", "2/3", 0.2135], ["In", "2i", "2/3", "1/3", 0.2597]], "relaxed_in": "r²SCAN", "starting_structure": "a calculated one from the Open Quantum Materials Database"}, "ground_state": {"method": "r²SCAN", "program": "dft", "energy_above_hull_meV_per_atom": 16, "magnetic_order": "none"}, "notes_on_the_results": {"notes": ["The plasma frequency is 5.89 eV in the ab plane and 2.86 along c, with a root mean square of 5.09. On their own k-mesh, these sums have 0.51 states per eV and atom at the Fermi level.", "The resistivity times λ is 10.8 × 10⁻¹⁶ Ω m² in the ab plane and 34.0 along c, with a harmonic mean of 14.0."]}, "run_times": {"this_property": ["r²SCAN single point with band energies, 2 runs (8 atoms, 324 k-points): 29 s (bands at 42 k-points) and 36 s (bands at 96 k-points) on 4 vCPUs (AMD EPYC).", "r²SCAN single point with band energies, 7 runs (8 atoms, 324 k-points): from 22 s (bands at 220 k-points) to 42 s (bands at 1,323 k-points) on 16 vCPUs (AMD EPYC), summing to 3.4 min.", "BoltzTraP2, band interpolation and Boltzmann transport, 5 runs (8 atoms, 5 bands): from 8 s (42 irreducible k-points) to 21 s (1,323 irreducible k-points) on 4 vCPUs (AMD EPYC), summing to 58 s.", "Together these used 62 vCPU-minutes."]}}